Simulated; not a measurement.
{"formula": "RbAgPtF6", "space_group": "P312", "property": "effective masses", "method": {"name": "r²SCAN without spin–orbit coupling or phonons, as the bare bands' conductivity masses, averaged over each edge's carriers at 300 K", "program": "The DFT code and BoltzTraP2 26.3.1"}, "notes": ["A carrier's mass is the harmonic mean over directions.", "The distance to the next band is the least at one k-point, among the states within 0.1 eV of the edge.", "Spin–orbit coupling on its heavy atoms can change the masses markedly.", "Values are capped at 50 mₑ. A heavier mass is only rough, and the interpolation's noise can make it far too light.", "Coordinates of k are in the reciprocal axes of the conventional cell.", "The remaining notes are on the crystal's structure and ground state.", "r²SCAN puts Cu's and Ag's filled d levels too high, so such a compound's gap is typically 1 to 2 eV too narrow, and can close."], "caution": "Some of these results are doubtful; see the notes after them.", "structure": {"cell": {"a": 6.013, "c": 5.545}, "sites": [["Rb", "1a", 0, 0, 0], ["Ag", "1d", "1/3", "2/3", 0.5], ["Pt", "1f", "2/3", "1/3", 0.5], ["F", "6l", 0.4, 0.0612, 0.6948]], "relaxed_in": "r²SCAN", "starting_structure": "a calculated one from the Alexandria database"}, "values": {"electron_mass_mₑ": 10, "electron_masses_by_direction_mₑ": {"in the ab plane": 9.4, "along c": 11}, "electron_density_of_states_mass_mₑ": 13, "effective_density_of_conduction_states_at_300_K_per_cm3": 1.2e+21, "conduction_bottom_at": "near k = (0.66, −0.32, 0.19)", "distance_to_the_next_conduction_band_eV": 0.04, "hole_mass_mₑ": "over 50", "hole_masses_by_direction_mₑ": {"in the ab plane": "over 50", "along c": "over 50"}, "hole_density_of_states_mass_mₑ": 47, "effective_density_of_valence_states_at_300_K_per_cm3": 8.2e+21, "valence_top_at": "near k = (0.33, 0.33, 0.05)", "distance_to_the_next_valence_band_eV": 0.0}, "ground_state": {"method": "r²SCAN", "program": "dft", "energy_above_hull_meV_per_atom": 28, "magnetic_order": "none"}, "notes_on_the_results": {"notes": ["Holes, whose edge lies at a point near k = (0.33, 0.33, 0.05): 340 mₑ in the ab plane and 94 along c, with a harmonic mean of 180. Their density-of-states mass, with all bands and valleys, is 47.4 mₑ. At the edge's own wavevector, the next band lies 0.03 eV lower. Among the states within 0.1 eV of the edge, that vertical distance falls to zero."], "on_the_method": {"known_error": "We have no test on bands as narrow as its electrons' and holes', whose masses depend strongly on the functional, and whose real carriers often hop as small polarons."}}, "run_times": {"this_property": ["r²SCAN single point with band energies, 3 runs (9 atoms, 4×4×4 k-mesh): from 10 s (bands at 2 k-points) to 24 s (bands at 61 k-points) on 4 vCPUs (Intel Xeon), summing to 54 s.", "r²SCAN single point with band energies, 2 runs (9 atoms, 4×4×4 k-mesh, bands at 320 k-points): 17 to 25 s each on 16 vCPUs (Intel Xeon).", "BoltzTraP2, band interpolation and Boltzmann transport (9 atoms, 4 bands, 73 irreducible k-points): 3 s on 4 vCPUs (Intel Xeon).", "Together these used 15 vCPU-minutes."]}}